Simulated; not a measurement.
{"subject": "A step of wet etching: the Si–O bond of Si(CH₃)–O at a corner of the cage Si₄O₆, whose other corners bear H, attacked in water by HF₂⁻, with 3 further water molecules", "context": "The cluster is a free molecule that stands for one site of a low-k organosilicate, with no lattice to hold it. The etchant is met in buffered and dilute HF. Clusters and etchants are crossed systematically, so this needn't be a workable etch, and one step's rate isn't a film's etch rate.", "cluster_smiles": "C[Si:1]12O[SiH]3O[SiH](O[SiH](O3)[O:2]1)O2", "etchant_smiles": "[F-:3].F", "numbered_atoms": "1 is the centre, 2 leaves it, and 3 or an atom like it attacks. Protons on N, O, S and halogens are free to move, so the names are of the starting forms.", "total_charge": -1, "method": {"search": "A learned potential (OrbMol-v2), with a correction for the solvent that we fitted to DFT, searched at random for the complexes, intermediates and saddles, with protons passing directly or by way of the other molecules. It kept only paths on which the named etchant breaks the named bond, though a water may bind the centre too, and which leave the cluster's other bonds whole. So an attack by another of the molecules, on another bond or on a capping group may be faster. Most of that search ran on a quicker network that we taught to copy the potential, which then refined the lowest. All structures are closed shells, so no path by way of radicals, or of the solid's own electrons and holes, was searched.", "structures_and_vibrations": "B3LYP-D4 in PySCF, in a C-PCM continuum of water with SMD's radii (but at least 2 Å for metals), then converged the lowest candidates, followed each saddle downhill to both its ends by relaxations in short steps, and gave the vibrations, by differences of its forces. Its basis is def2-SVP on H to F, and def2-TZVP on heavier atoms without the main groups' f functions, with diffuse functions on N, chalcogens and halogens. Every structure, vibration and energy here is from DFT or beyond. ", "energies": "Final energies are single points by PySCF, in the def2-TZVPD basis with density fitting, in SMD's continuum of water at 25 °C, with SMD18's radii for Br and I and at least 2 Å for each metal. Elements past Kr have def2's scalar-relativistic core potentials, and there is no other relativity, no spin–orbit coupling and no counterpoise correction. The second continuum is C-PCM, with 1.2 times the van der Waals radii (1.32 Å for H, and at least 2.4 Å for metals) and no surface tensions. The values in a vacuum are on the same structures. There most ions with two or more negative charges don't bind their last electrons, which only the basis holds in. CCSD(T) is a composite estimate of its basis limit in a vacuum, with ωB97M-V's solvation energy added: Hartree–Fock in quadruple zeta, MP2's correlation extrapolated from triple and quadruple zeta (both by PySCF), and Psi4's DLPNO-CCSD(T) less its local MP2 in triple zeta, with its normal cut-offs, but for a tight one on pairs and looser ones on triples. The bases are jun-cc-pV(n+d)Z for H, B to F and Al to Cl, cc-pwCVnZ for the d block, and aug-cc-pwCVnZ less its highest diffuse shell for the heavier p block, with core potentials from Cu on. The d block's outer cores and the heavier p block's d shells are correlated, and other cores are frozen. On 14 small reactions of ours, the local approximation was 0.014 eV (0.6% of their mean size) from canonical CCSD(T) on average, and at most 0.04 eV (3%), and bound every complex a little too weakly.", "charges_and_bond_orders": "Charges, Wiberg's bond orders (both in intrinsic atomic orbitals) and frontier levels are ωB97M-V's in SMD. Atoms are numbered by their lines in that point's own structure, and angles are in degrees.", "free_energies": "A free energy adds to each method's energy the zero-point and thermal terms of a rigid rotor and harmonic oscillator, with Grimme's free-rotor entropy for soft modes, at 1 mol/L. Each state is the lowest arrangement that was found for it, with no symmetry number or entropy of conformers, so values are for one bond. Changes of conformer and of hydrogen bonds, the moves of protons away from an intermediate's centre or within the reactants' and products' complexes, and a metal's uptake of water are all taken to be fast.", "barriers_and_rates": "The barrier is the largest rise in free energy along the path, from the separate reactants, their complex, or any intermediate that is reached before that rise's top. B3LYP-D4, with estimated thermal terms, judges which minima off the path are so reached. But where such a minimum seemed deep enough to raise the barrier, and its way in lay within about 30 kJ/mol of that top, ωB97M-V at 25 °C settles it for all methods. Every method's barrier is along the path that is lowest by ωB97M-V, which needn't be its own lowest. Rates are Eyring's, with no tunnelling or recrossing. The continuum is that of pure water at 25 °C at every temperature, which is a rough stand-in for a hot or concentrated bath, and its own entropy is counted in the energy. Bringing molecules together costs a gas's entropy here, so a barrier from the separate reactants probably grows too fast with temperature, by roughly 15 kJ/mol in 100 K, and these rates give no reliable activation energy."}, "known_errors": "These calculations missed their check against measurements, in every method. On 31 measured rates of molecules in water, ωB97M-V's barriers are 13 kJ/mol (17%) off on average, which is over a hundredfold in rate. It orders 49 of 53 clearly different pairs of molecules' rates rightly, but its differences are about as far off as the measured ones are large. Against 19 etch rates of Si, Ge and their compounds, each taken as one site's barrier, it's 27 kJ/mol (30%) off, and orders only 16 of 21 clear pairs rightly, so it doesn't predict selectivities. Its 22 activation energies are 30 kJ/mol (51%) too low on average. No molecule tested an oxidation, fluoride's attack on Si, or any bond of Si or Ge but Si–O, and nothing tested HfO₂, ZrO₂, a low-k film or any III–V compound but AlN. For Si–O bonds, ωB97M-V's barriers are 13 kJ/mol (19%) too high on average for four methylsiloxanes with H₃O⁺ and OH⁻, but 30 (30%) too low against six etch rates of silica. In our own tests, three new searches in place of the one, with an earlier and less thorough way of following them up, moved 102 barriers by 4 kJ/mol (6%) on average, 13 of them by over 10, and by at most 26. Converging and vibrating the structures again in a triple-zeta basis on every atom moved 21 smaller cases' barriers by 1.2 kJ/mol (1.4%) on average, and by at most 4. The forces leave out the grid's response. Adding it, on a finer grid, moved 34 structures' free energies by 0.3 kJ/mol on average (0.4% of a typical barrier), and by at most 3.", "separate_reactants": {"about": "The zero of every level is the cluster alone at 1 mol/L, and the etchant together with its waters at 1 mol/L, each in the continuum. The etchant's waters are arranged as in a further search, for forms with fewer hydrogen bonds, whose softer vibrations lower the free energy. ", "cluster": {"centre": "Si2", "centre's_charge": 1.81, "centre's_neighbours": [{"atoms": "Si2–O10", "group": "O(Si), which leaves", "length_ang": 1.669, "bond_order": 0.7, "charge": -1.01, "hydrogen_bonds_accepted": 0}, {"atoms": "Si2–C1", "group": "CH₃", "length_ang": 1.817, "bond_order": 0.87, "charge": -0.92, "angle_from_the_leaving_atom": 115}, {"atoms": "Si2–O3", "group": "O(Si)", "length_ang": 1.669, "bond_order": 0.7, "charge": -1.01, "hydrogen_bonds_accepted": 0, "angle_from_the_leaving_atom": 104}, {"atoms": "Si2–O11", "group": "O(Si)", "length_ang": 1.669, "bond_order": 0.7, "charge": -1.01, "hydrogen_bonds_accepted": 0, "angle_from_the_leaving_atom": 104}], "highest_filled_eV": -11.878, "lowest_empty_eV": 0.88}, "etchant_with_its_waters": {"molecules": "HF₂⁻ + 3 H₂O", "highest_filled_eV": -11.33, "imaginary_modes_counted_as_real_per_cm": ["52i"]}}, "mechanism": "associative: the centre takes a new group, and the bond breaks afterwards", "lowest_path_found": [{"point": "the reactants' complex", "molecules": "Si₄CH₆O₆ + HF₂⁻ + 3 H₂O", "free_energy_at_25_C_kJ_per_mol": {"ωB97M-V": 41.1, "PBE0-D3(BJ)": 38.1, "r²SCAN-D4": 34.6, "LC-ωPBE-D3(BJ)": 43.6, "ωB97M-V in C-PCM": 39.9}, "energy_without_thermal_terms_by_ωB97M-V_kJ_per_mol": -30.1, "centre": "Si2", "centre's_charge": 1.81, "centre's_neighbours": [{"atoms": "Si2–O10", "group": "O(Si), which leaves", "length_ang": 1.676, "bond_order": 0.68, "charge": -1.0, "hydrogen_bonds_accepted": 1}, {"atoms": "Si2–C1", "group": "CH₃", "length_ang": 1.816, "bond_order": 0.88, "charge": -0.92, "angle_from_the_leaving_atom": 114}, {"atoms": "Si2–O3", "group": "O(Si)", "length_ang": 1.664, "bond_order": 0.7, "charge": -1.0, "hydrogen_bonds_accepted": 0, "angle_from_the_leaving_atom": 104}, {"atoms": "Si2–O11", "group": "O(Si)", "length_ang": 1.666, "bond_order": 0.71, "charge": -1.01, "hydrogen_bonds_accepted": 0, "angle_from_the_leaving_atom": 104}]}, {"point": "saddle 1", "what": "Between the two ends of its descents, Si2–F12 forms.", "unstable_mode_per_cm": "115i", "that_mode_mostly_changes": ["Si2–F12"], "free_energy_at_25_C_kJ_per_mol": {"ωB97M-V": 54.9, "PBE0-D3(BJ)": 59.9, "r²SCAN-D4": 51.5, "LC-ωPBE-D3(BJ)": 64.2, "ωB97M-V in C-PCM": 55.1}, "energy_without_thermal_terms_by_ωB97M-V_kJ_per_mol": -21.3, "centre": "Si2", "centre's_charge": 1.77, "centre's_neighbours": [{"atoms": "Si2–O10", "group": "O(Si), which leaves", "length_ang": 1.682, "bond_order": 0.68, "charge": -1.0, "hydrogen_bonds_accepted": 0}, {"atoms": "Si2–C1", "group": "CH₃", "length_ang": 1.841, "bond_order": 0.86, "charge": -0.89, "angle_from_the_leaving_atom": 124}, {"atoms": "Si2–O3", "group": "O(Si)", "length_ang": 1.683, "bond_order": 0.68, "charge": -1.0, "hydrogen_bonds_accepted": 0, "angle_from_the_leaving_atom": 107}, {"atoms": "Si2–O11", "group": "O(Si)", "length_ang": 1.737, "bond_order": 0.6, "charge": -1.03, "hydrogen_bonds_accepted": 0, "angle_from_the_leaving_atom": 97}, {"atoms": "Si2–F12", "group": "F", "length_ang": 2.177, "bond_order": 0.21, "charge": -0.59, "hydrogen_bonds_accepted": 2, "angle_from_the_leaving_atom": 82}]}, {"point": "intermediate 1", "what": "an adduct", "molecules": "Si₄CH₆O₆F⁻ + HF + 3 H₂O", "free_energy_at_25_C_kJ_per_mol": {"ωB97M-V": 40.9, "PBE0-D3(BJ)": 42.4, "r²SCAN-D4": 33.8, "LC-ωPBE-D3(BJ)": 47.5, "ωB97M-V in C-PCM": 41.4}, "energy_without_thermal_terms_by_ωB97M-V_kJ_per_mol": -37.6, "centre": "Si2", "centre's_charge": 1.78, "centre's_neighbours": [{"atoms": "Si2–O10", "group": "O(Si), which leaves", "length_ang": 1.726, "bond_order": 0.61, "charge": -0.99, "hydrogen_bonds_accepted": 1}, {"atoms": "Si2–C1", "group": "CH₃", "length_ang": 1.864, "bond_order": 0.82, "charge": -0.89, "angle_from_the_leaving_atom": 126}, {"atoms": "Si2–O3", "group": "O(Si)", "length_ang": 1.856, "bond_order": 0.47, "charge": -1.03, "hydrogen_bonds_accepted": 1, "angle_from_the_leaving_atom": 90}, {"atoms": "Si2–O11", "group": "O(Si)", "length_ang": 1.697, "bond_order": 0.67, "charge": -1.01, "hydrogen_bonds_accepted": 0, "angle_from_the_leaving_atom": 108}, {"atoms": "Si2–F12", "group": "F", "length_ang": 1.762, "bond_order": 0.45, "charge": -0.63, "hydrogen_bonds_accepted": 1, "angle_from_the_leaving_atom": 88}]}, {"point": "saddle 2", "what": "Between the two ends of its descents, Si2–O10 breaks, H23 moves from F13 to O14 and H24 moves from O14 to O10.", "unstable_mode_per_cm": "140i", "that_mode_mostly_changes": ["Si2–O10"], "free_energy_at_25_C_kJ_per_mol": {"ωB97M-V": 48.5, "PBE0-D3(BJ)": 48.0, "r²SCAN-D4": 39.6, "LC-ωPBE-D3(BJ)": 54.9, "ωB97M-V in C-PCM": 47.2}, "energy_without_thermal_terms_by_ωB97M-V_kJ_per_mol": -25.9, "centre": "Si2", "centre's_charge": 1.81, "centre's_neighbours": [{"atoms": "Si2–O10", "group": "O(Si), which leaves", "length_ang": 2.146, "bond_order": 0.29, "charge": -1.04, "hydrogen_bonds_accepted": 1}, {"atoms": "Si2–C1", "group": "CH₃", "length_ang": 1.852, "bond_order": 0.84, "charge": -0.9, "angle_from_the_leaving_atom": 84}, {"atoms": "Si2–O3", "group": "O(Si)", "length_ang": 1.698, "bond_order": 0.65, "charge": -0.99, "hydrogen_bonds_accepted": 1, "angle_from_the_leaving_atom": 85}, {"atoms": "Si2–O11", "group": "O(Si)", "length_ang": 1.677, "bond_order": 0.69, "charge": -1.0, "hydrogen_bonds_accepted": 0, "angle_from_the_leaving_atom": 87}, {"atoms": "Si2–F12", "group": "F", "length_ang": 1.686, "bond_order": 0.53, "charge": -0.64, "hydrogen_bonds_accepted": 0, "angle_from_the_leaving_atom": 178}], "other_changing_bonds": [{"atoms": "F13–H23", "length_ang": 1.067, "bond_order": 0.48}, {"atoms": "O14–H23", "length_ang": 1.306, "bond_order": 0.34}]}, {"point": "the products' complex", "molecules": "Si₄CH₇O₆F + F⁻ + 3 H₂O", "free_energy_at_25_C_kJ_per_mol": {"ωB97M-V": -31.7, "PBE0-D3(BJ)": -34.4, "r²SCAN-D4": -43.8, "LC-ωPBE-D3(BJ)": -26.0, "ωB97M-V in C-PCM": -27.4}, "energy_without_thermal_terms_by_ωB97M-V_kJ_per_mol": -104.0, "centre": "Si2", "centre's_charge": 1.89, "centre's_neighbours": [{"atoms": "Si2–O10", "group": "OH(Si), which leaves", "length_ang": 4.935, "bond_order": 0, "charge": -0.94, "hydrogen_bonds_accepted": 0}, {"atoms": "Si2–C1", "group": "CH₃", "length_ang": 1.821, "bond_order": 0.85, "charge": -0.94}, {"atoms": "Si2–O3", "group": "O(Si)", "length_ang": 1.646, "bond_order": 0.72, "charge": -1.01, "hydrogen_bonds_accepted": 0}, {"atoms": "Si2–O11", "group": "O(Si)", "length_ang": 1.652, "bond_order": 0.71, "charge": -1.01, "hydrogen_bonds_accepted": 1}, {"atoms": "Si2–F12", "group": "F", "length_ang": 1.615, "bond_order": 0.63, "charge": -0.58, "hydrogen_bonds_accepted": 0}]}], "barrier": {"at_25_C_kJ_per_mol": {"ωB97M-V": 54.9, "PBE0-D3(BJ)": 59.9, "r²SCAN-D4": 51.5, "LC-ωPBE-D3(BJ)": 64.2, "ωB97M-V in C-PCM": 55.1}, "range_over_the_methods_kJ_per_mol": 12.7, "that_range_as_percent_of_ωB97M-V's_barrier": 23, "by_ωB97M-V_it_runs": "from the separate reactants to saddle 1", "its_parts_by_ωB97M-V_kJ_per_mol": {"energy_in_a_vacuum": -70.7, "the_continuum": 49.4, "zero_point_energy": 11.9, "thermal_enthalpy": -4.5, "minus_T_times_entropy": 69.0}, "the_same_rise_by_the_structures'_B3LYP-D4_kJ_per_mol": 54.6}, "rates": [{"celsius": 25, "barrier_by_ωB97M-V_kJ_per_mol": 54.9, "log10_of_the_rate_per_second_with_1_mol_per_L_of_etchant": {"ωB97M-V": 3.2, "PBE0-D3(BJ)": 2.3, "r²SCAN-D4": 3.8, "LC-ωPBE-D3(BJ)": 1.6, "ωB97M-V in C-PCM": 3.1}, "log10_of_the_dilute_rate_constant_from_the_separate_reactants_by_ωB97M-V_L_per_mol_s": 3.2}, {"celsius": 80, "barrier_by_ωB97M-V_kJ_per_mol": 67.2, "log10_of_the_rate_per_second_with_1_mol_per_L_of_etchant": {"ωB97M-V": 2.9, "PBE0-D3(BJ)": 2.2, "r²SCAN-D4": 3.4, "LC-ωPBE-D3(BJ)": 1.6, "ωB97M-V in C-PCM": 2.9}}], "net_reaction": {"about": "That bond's reaction with the neutral reagent, between separate molecules in the continuum with no explicit water, each at 1 mol/L but for water, which is pure. Against eight measured equilibria, ωB97M-V's net reactions are 28 kJ/mol (109%) too favourable for the four in which HF replaces a borate's OH, and 6 (47%) off on average for the rest. Against the NBS tables (Wagman et al., J. Phys. Chem. Ref. Data 11, Suppl. 2, 1982), ωB97M-V in SMD hydrates a lone HF 14 kJ/mol (43%) too weakly, and a water 4 kJ/mol (16%) too strongly, which by itself makes the side with HF too high.", "smiles": "C[Si]12O[SiH]3O[SiH](O[SiH](O3)O1)O2 + F >> C[Si]1(F)O[SiH]2O[SiH](O)O[SiH](O2)O1", "free_energy_at_25_C_kJ_per_mol": {"ωB97M-V": -74.3, "PBE0-D3(BJ)": -76.3, "r²SCAN-D4": -83.4, "LC-ωPBE-D3(BJ)": -71.8, "CCSD(T)": -77.0, "ωB97M-V in C-PCM": -72.8}, "energy_without_thermal_terms_by_ωB97M-V_kJ_per_mol": -106.9}, "starts_in_the_search": 9891, "series": ["SiR with three bridges to the cage Si₄O₆, in which what changes is the group R on the centre", "Si(CH₃)–O at a corner of the cage Si₄O₆, whose other corners bear H with each etchant"], "structures_ang": {"the separate cluster": ["C -1.206 2.587 0.229", "Si -0.441 0.945 0.084", "O -0.350 0.351 -1.473", "Si 0.327 -1.135 -1.731", "O 1.835 -1.046 -1.043", "Si 1.935 -0.588 0.550", "O 0.963 -1.664 1.360", "Si -0.617 -1.805 0.868", "O -0.523 -2.171 -0.749", "O -1.221 -0.267 0.925", "O 1.133 0.857 0.632", "H -1.220 2.907 1.283", "H -2.241 2.558 -0.146", "H -0.637 3.324 -0.358", "H 0.347 -1.543 -3.128", "H 3.298 -0.538 1.058", "H -1.383 -2.772 1.640"], "the reactants' complex": ["C 0.695 -2.159 -2.449", "Si 0.739 -1.687 -0.696", "O 1.681 -0.361 -0.349", "Si 1.782 0.185 1.207", "O 2.270 -1.145 2.081", "Si 1.377 -2.537 1.961", "O -0.168 -2.086 2.374", "Si -0.861 -0.837 1.534", "O 0.207 0.423 1.691", "O -0.758 -1.283 -0.060", "O 1.300 -2.865 0.341", "F 0.132 1.950 -2.414", "F 1.090 2.833 -0.539", "O -0.685 3.172 1.423", "O -3.079 2.269 0.216", "O -2.101 0.608 -1.834", "H 0.051 -3.042 -2.588", "H 1.709 -2.400 -2.804", "H 0.294 -1.330 -3.053", "H 2.649 1.333 1.410", "H 1.895 -3.637 2.762", "H -2.212 -0.515 1.968", "H 0.614 2.382 -1.478", "H -0.500 2.338 1.887", "H -0.044 3.139 0.673", "H -2.759 1.688 -0.510", "H -2.259 2.615 0.632", "H -1.277 1.095 -2.077", "H -1.783 -0.146 -1.307"], "saddle 1": ["C -3.121 -0.846 -0.420", "Si -1.293 -0.781 -0.636", "O -0.210 -1.252 0.563", "Si 1.360 -1.566 0.209", "O 1.352 -2.821 -0.875", "Si 0.411 -2.601 -2.233", "O 1.064 -1.255 -2.968", "Si 1.045 0.137 -2.068", "O 1.886 -0.255 -0.680", "O -0.510 0.357 -1.595", "O -1.055 -2.143 -1.687", "F -1.529 0.944 0.671", "F -1.254 0.642 2.972", "O 1.537 0.752 3.344", "O 0.009 3.057 0.133", "O 2.413 2.038 1.011", "H -3.550 -1.675 -0.999", "H -3.370 -0.984 0.643", "H -3.578 0.100 -0.745", "H 2.194 -1.824 1.374", "H 0.413 -3.768 -3.107", "H 1.620 1.281 -2.765", "H -1.382 0.754 1.962", "H 1.856 1.216 2.536", "H 0.569 0.699 3.230", "H -0.337 3.771 0.689", "H -0.590 2.289 0.300", "H 1.574 2.472 0.718", "H 2.477 1.263 0.423"], "intermediate 1": ["C -1.572 -1.341 -0.769", "Si 0.108 -0.544 -0.892", "O -0.664 1.096 -1.288", "Si 0.144 2.460 -1.616", "O 1.216 2.098 -2.843", "Si 2.129 0.737 -2.585", "O 2.921 1.029 -1.150", "Si 2.019 1.432 0.187", "O 1.122 2.741 -0.289", "O 0.972 0.189 0.410", "O 1.084 -0.481 -2.279", "F 0.856 -2.076 -0.445", "F -2.112 0.172 2.962", "O 0.146 -3.306 1.852", "O -2.600 1.724 0.675", "O 0.085 -0.772 2.813", "H -2.353 -0.776 -1.294", "H -1.848 -1.389 0.298", "H -1.549 -2.376 -1.141", "H -0.672 3.628 -1.938", "H 3.049 0.463 -3.683", "H 2.842 1.709 1.360", "H -1.166 -0.256 2.902", "H 0.386 -2.961 0.962", "H -0.725 -3.715 1.737", "H -2.409 1.169 1.455", "H -1.937 1.455 0.003", "H 0.041 -1.740 2.590", "H 0.485 -0.368 2.005"], "saddle 2": ["C -0.847 -0.217 2.847", "Si 0.739 -0.154 1.893", "O 1.088 0.959 0.660", "Si 1.956 0.612 -0.694", "O 3.160 -0.420 -0.206", "Si 2.720 -1.851 0.522", "O 1.684 -2.572 -0.542", "Si 0.331 -1.679 -0.960", "O 0.985 -0.298 -1.677", "O -0.383 -1.196 0.390", "O 1.843 -1.415 1.834", "F 1.598 0.723 3.050", "F -3.103 0.053 -2.417", "O -2.486 0.316 -0.141", "O -1.153 2.663 0.248", "O -0.753 0.860 -3.647", "H -0.687 0.053 3.900", "H -1.308 -1.212 2.785", "H -1.559 0.502 2.412", "H 2.463 1.805 -1.362", "H 3.869 -2.689 0.845", "H -0.477 -2.405 -1.942", "H -2.827 0.165 -1.393", "H -1.718 -0.300 0.081", "H -2.102 1.224 -0.030", "H -1.026 3.181 -0.562", "H -0.298 2.207 0.394", "H -0.098 0.503 -3.018", "H -1.613 0.583 -3.270"], "the products' complex": ["C 1.469 0.031 2.363", "Si -0.254 0.534 2.060", "O -0.435 1.650 0.864", "Si -1.645 1.776 -0.246", "O -2.882 0.873 0.389", "Si -2.567 -0.730 0.668", "O -2.105 -1.338 -0.779", "Si -1.419 -0.595 -2.095", "O -1.199 0.990 -1.618", "O -0.031 -1.279 -2.524", "O -1.260 -0.721 1.682", "F -0.867 1.203 3.396", "F 1.769 -1.538 -0.861", "O 0.570 -3.072 0.922", "O 1.284 2.238 -2.627", "O 2.884 0.807 -0.884", "H 1.882 -0.460 1.470", "H 1.518 -0.672 3.209", "H 2.084 0.914 2.601", "H -2.009 3.163 -0.502", "H -3.696 -1.452 1.242", "H -2.349 -0.632 -3.224", "H 0.732 -1.393 -1.841", "H 1.036 -2.492 0.267", "H -0.078 -2.482 1.337", "H 1.869 1.748 -2.000", "H 0.403 1.862 -2.457", "H 2.468 -0.099 -0.826", "H 2.829 1.168 0.013"]}, "run_times": ["search by a learned potential (OrbMol-v2) plus a model of solvation (29 atoms): 916 s on 32 vCPUs (AMD EPYC).", "convergence of saddles, with the descents to their ends, by B3LYP-D4 in C-PCM water, in PySCF, 2 runs (29 atoms): 854 to 1,177 s each on 16 vCPUs (AMD EPYC, Intel Xeon).", "relaxation of the lowest candidates by B3LYP-D4 in C-PCM water, in PySCF, 3 runs (29 atoms): 603 to 1,057 s each on 16 vCPUs (AMD EPYC, Intel Xeon).", "vibrations by B3LYP-D4 in C-PCM water, in PySCF, 5 runs (29 atoms): 902 to 1,195 s each on 32 vCPUs (AMD EPYC, Intel Xeon).", "search by a learned potential (OrbMol-v2) plus a model of solvation, 3 runs (12 to 19 atoms): 68 to 333 s each on 16 vCPUs (AMD EPYC, Intel Xeon).", "relaxation of the lowest candidates by B3LYP-D4 in C-PCM water, in PySCF, 2 runs (17 to 19 atoms): 97 to 224 s each on 8 vCPUs (AMD EPYC, Intel Xeon).", "vibrations by B3LYP-D4 in C-PCM water, in PySCF, 2 runs (17 to 19 atoms): 527 to 733 s each on 16 vCPUs (AMD EPYC).", "relaxation of the lowest candidates by B3LYP-D4 in C-PCM water, in PySCF, 2 runs (2 to 12 atoms): 12 to 105 s each on 4 vCPUs (AMD EPYC).", "vibrations by B3LYP-D4 in C-PCM water, in PySCF, 2 runs (2 to 12 atoms): 7 to 189 s each on 4 vCPUs (AMD EPYC).", "search by a learned potential (OrbMol-v2) plus a model of solvation (2 atoms): 11 s on 4 vCPUs (AMD EPYC).", "def2-TZVPD single points in PySCF, in four functionals in SMD water, and in ωB97M-V also in C-PCM and a vacuum, 5 runs (29 atoms): 845 to 1,238 s each on 8 vCPUs (AMD EPYC).", "def2-TZVPD single points in PySCF, in four functionals in SMD water, and in ωB97M-V also in C-PCM and a vacuum, 4 runs (2 to 19 atoms): 11 to 946 s each on 4 vCPUs (AMD EPYC, Intel Xeon)."]}